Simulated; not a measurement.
{"formula": "Sr3CuIrO6", "space_group": "C2/c", "property": "electronic permittivity and Born charges", "method": {"name": "HSE06 perturbation theory, with the ions held, on the structure from r²SCAN, in its magnetic order and averaged over that order's domains", "program": "dft", "known_error": "In our tests of HSE06 on 15 magnetic insulators, beside four in which it gave no value or didn't finish, the electronic permittivity was typically 6% from the measured one, and no crystal's mean error was much over 10%, except in two compounds of Eu, whose values were 20 and 51% too high, but no tested crystal had a moment on a 4d or 5d metal."}, "notes": ["The indices and the reflectance, at normal incidence, hold well below the gap and above the vibrations, and the polarisability is by Clausius and Mossotti's relation. A single permittivity is a mean over directions, and the single index and the reflectance follow from the mean electronic permittivity. The principal indices are listed lowest first, and the birefringence is their spread.", "Tensors have x along a and y in the plane of a and b, and a Born tensor is that of the atom at its site's listed position, with a row for each direction of the field. An element's sites are numbered in the structure's order.", "The structure's stability wasn't tested in HSE06.", "The values leave out spin–orbit coupling.", "The remaining notes are on the crystal's structure and ground state.", "The magnetic orders were compared without spin–orbit coupling, which is strong on Ir, and can change which is lowest.", "r²SCAN can choose the wrong magnetic order, or give one to a crystal that really has none."], "caution": "Some of these results are doubtful; see the notes after them.", "structure": {"cell": {"a": 9.299, "b": 9.75, "c": 6.697, "beta": 91.29}, "sites": [["Sr", "4e", 0, 0.1033, 0.25], ["Sr", "8f", 0.1858, 0.4239, 0.3762], ["Cu", "4e", 0, 0.6875, 0.25], ["Ir", "4c", 0.25, 0.25, 0], ["O", "8f", 0.057, 0.3412, 0.0353], ["O", "8f", 0.1463, 0.0757, 0.9298], ["O", "8f", 0.2109, 0.3178, 0.7159]], "relaxed_in": "r²SCAN", "starting_structure": "a measured one from the Crystallography Open Database"}, "values": {"electronic_permittivity": 4.35, "refractive_index": 2.09, "principal_refractive_indices": [1.982, 2.057, 2.213], "birefringence": 0.23, "reflectance_below_the_gap": 0.124, "electronic_polarisability_Å3_per_formula_unit": 19.1, "electronic_permittivity_tensor": [[4.56, 0, 0.46], [0, 4.23, 0], [0.46, 0, 4.26]], "born_charges_e": [{"site": "Sr1", "mean": 2.78, "tensor": [[3.11, 0, -0.34], [0, 2.72, 0], [-0.32, 0, 2.51]]}, {"site": "Sr2", "mean": 2.61, "tensor": [[2.2, 0.02, -0.23], [0.2, 2.79, 0.36], [-0.22, 0.19, 2.86]]}, {"site": "Cu", "mean": 1.66, "tensor": [[2.46, 0, 0.78], [0, 0.56, 0], [0.78, 0, 1.96]]}, {"site": "Ir", "mean": 3.22, "tensor": [[3.54, -0.09, 0.98], [0.15, 3.82, 0.01], [1.08, -0.1, 2.3]]}, {"site": "O1", "mean": -2.11, "tensor": [[-2.73, 0.63, 0], [0.57, -1.67, -0.23], [-0.02, -0.15, -1.92]]}, {"site": "O2", "mean": -2.3, "tensor": [[-2.1, -0.59, -0.25], [-0.71, -3.09, -0.32], [-0.28, -0.4, -1.71]]}, {"site": "O3", "mean": -2.04, "tensor": [[-1.93, 0.26, -0.24], [-0.01, -1.57, 0.51], [-0.24, 0.5, -2.62]]}]}, "ground_state": {"method": "r²SCAN", "program": "dft", "energy_above_hull_meV_per_atom": 0, "magnetic_order": "antiferromagnetic"}, "notes_on_the_results": {"notes": ["Where the gap without exact exchange is narrow or closed, as it is here, HSE06's electronic permittivity can be far off.", "The remaining notes are on the crystal's structure and ground state.", "Without a U, the gap in r²SCAN of a compound with moments on an open d shell can be several times too narrow."]}, "run_times": {"this_property": ["HSE06 single point (22 atoms, 30 k-points, spin-polarised): 2.2 min on 16 vCPUs (AMD EPYC).", "HSE06 DFPT permittivity and Born charges with their ground state (22 atoms, 30 k-points, spin-polarised): 79 min on 32 vCPUs (AMD EPYC).", "Together these used 43 vCPU-hours."]}}